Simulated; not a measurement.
{"formula": "NiSi2", "space_group": "Fm-3m", "property": "dilute substitutional solute", "of": {"solute": "Ta"}, "method": {"name": "r²SCAN supercell, relaxed in a fixed cell and corrected for its strain", "program": "dft", "known_error": "In pure non-magnetic metals, plain r²SCAN missed 22 measured heats of solution by 0.13 eV on average and up to 0.5, 32 changes of volume by 0.6 Å³ and up to 3.8, with transition metals' the worst, and 18 bindings with a vacancy by 0.07 eV and up to 0.2, and all three heats at saturation were 0.3 to 0.7 eV too high; no compound was checked."}, "notes": ["One atom of Ta took the place of one of Si or Ni in a supercell of 48 atoms that repeats every 9.3 Å, and the atoms were relaxed in the fixed cell. Each of two unlike sites was calculated.", "No site between the atoms was calculated. Each relaxation kept its starting symmetry, so a lower form with less would have been missed. Zero-point motion and the entropy of vibrations are left out."], "caution": "Some of these results are doubtful; see the notes after them.", "structure": {"cell": {"a": 5.384}, "sites": [["Ni", "4a", 0, 0, 0], ["Si", "8c", 0.25, 0.25, 0.25]], "relaxed_in": "r²SCAN", "starting_structure": "a measured one from the Crystallography Open Database"}, "values": {"replaces": "Si", "heat_of_solution_from_its_element_eV": 0.63, "chemical_potential_of_the_replaced_atom_for_that_heat_from_its_element_eV": -0.1, "heat_of_solution_at_saturation_eV": 1.85, "change_of_volume_Å3_per_solute_atom": 7.9, "strongest_binding_with_a_neighbouring_vacancy_eV": -0.38, "that_vacancy_is_of": "Si"}, "ground_state": {"method": "r²SCAN", "program": "dft", "energy_above_hull_meV_per_atom": 0, "magnetic_order": "none"}, "notes_on_the_results": {"notes": ["Its heat of solution on Si is 0.63 eV, counted from bcc Ta (space group Im-3m). That is for the growth of the host that favours the solute most, with a chemical potential, counted from the element at 0 K, of −0.10 eV for Si, in equilibrium with solid NiSi from the Materials Project. It would be 1.79 eV on Ni, in the growth that favours each. So those differences aren't site preferences. In a growth in which the host is poorest in Si, the Ta prefers the site of Si to that of Ni by 1.37 eV. In a growth in which the host is poorest in Ni, the Ta prefers the site of Si to that of Ni by 1.06 eV. At saturation the heat on Si is 1.85 eV, with chemical potentials, counted from the elements at 0 K, of −1.22 eV for Ta and −0.10 eV for Si, in equilibrium with solid Ta₂NiSi₂ from our own calculations and solid NiSi from the Materials Project. That heat depends on how stable solid Ta₂NiSi₂ really is, for which only a predicted structure was used. The higher that is, the less dissolves.", "Relaxing moves the nearest atoms: 4 Ni by 0.11 Å outwards on average; 6 Si by 0.01 Å outwards on average. By the cell's stress and the host's bulk modulus, each atom of Ta would swell the crystal by 7.9 Å³, or 61% of a mean atom's volume. For the fixed cell's strain, 0.03 eV has been taken off its energy there. For so large a misfit, larger cells changed the heats by up to 0.2 eV in our tests. The Ta has next to no moment.", "Its binding energy with a vacancy of Si at 2.69 Å is −0.38 eV, so they repel. There the Ta, which is on Si, moves 0.19 Å towards the empty site. That is counted from the solute and the vacancy in cells of their own, with every cell corrected for its strain. A lone vacancy takes 0.14 eV on Si and 1.73 eV on Ni, in the growth for which the heat of solution is given.", "With a vacancy of Ni at 2.33 Å, the Ta moves over half way into the empty site, and the cell lies 1.36 eV under the two apart. That can part into other defects than those two, so it isn't counted as a binding, though it may be bound."]}, "run_times": {"this_property": ["Choice of a supercell: 4 s on 16 vCPUs (AMD EPYC).", "r²SCAN single point, 3 runs (3 atoms, 5,488 k-points): 6 to 7 s each on 4 vCPUs, summing to 19 s.", "r²SCAN single point, 14 runs: from 15 s (47 atoms, 3×3×3 k-mesh, spin-polarised) to 2.6 min (47 atoms, 7×7×7 k-mesh) on 16 vCPUs (AMD EPYC), summing to 10 min.", "r²SCAN relaxation in a fixed cell, 12 runs (3×3×3 k-mesh): from 10 s (47 atoms, 5 steps) to 43 s (47 atoms, 11 steps) on 16 vCPUs, summing to 4.5 min.", "Together these used 3.9 vCPU-hours.", "Its runs, timed or not, include those on the perfect crystal, but not any shared ones behind its elements' energies and its competing phases."]}}